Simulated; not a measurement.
{"formula": "GeSe2", "space_group": "Fdd2", "property": "point defect", "of": {"defect": "Se on Ge's site", "site_is_one_of": [["Ge", "8a", 0, 0, 0], ["Ge", "16b", 0.1235, 0.1383, -0.0163]]}, "method": {"name": "r²SCAN+rVV10 supercell at one k-point, searched from several starting structures in PBEsol, corrected for its size, and set against HSE06's band edges", "program": "VASP 6.6.1, with our DFT code for the band edges and the permittivity, and pydefect 0.10.1 for the correction", "known_error": "This sort of defect wasn't checked systematically, but donors' levels deeper than 0.1 eV were 0.4 eV from measured ones on average, and anion vacancies' 0.6 eV; formation energies were 0.5 eV off for Schottky and Frenkel pairs, nearly all in halides, and a like calculation of neutral oxygen vacancies was 0.8 eV off."}, "notes": ["Charges from +2 to 0 were calculated, in a supercell of 54 atoms whose images lie 12.4 Å apart. There, at one mean-value k-point, away from Γ, VASP relaxed nine defect structures with PBEsol, and then, with r²SCAN+rVV10, the best at each charge that the defect held. A relaxation stops, often at its first step in the second functional, once it is predicted to gain under 4 meV more in the first or 8 meV in the second, and that gain is counted. One that runs out of steps may have up to 50 meV left. The size correction (after Kumagai and Oba) uses a static permittivity of 6.5 to 9.6 by axis.", "Only the nearest neighbours are listed, so longer bonds may be left out.", "The remaining notes are on the crystal's structure and ground state.", "The gap in r²SCAN+rVV10 is typically 20 to 30% too narrow, by our tests."], "caution": "Some of these results are doubtful; see the notes after them.", "structure": {"cell": {"a": 12.382, "b": 23.671, "c": 7.163}, "sites": [["Ge", "8a", 0, 0, 0], ["Ge", "16b", 0.1235, 0.1383, -0.0163], ["Se", "16b", 0.0484, 0.0746, 0.2051], ["Se", "16b", 0.0579, 0.1288, 0.6748], ["Se", "16b", 0.0866, 0.2306, 0.0891]], "relaxed_in": "r²SCAN+rVV10", "starting_structure": "a calculated one from the Materials Project"}, "values": {"stable_charges": null, "transition_levels": null, "formation_energy_with_fermi_level_at_valence_band_top_eV": null, "formation_energy_with_fermi_level_in_mid_gap_eV": null}, "ground_state": {"method": "r²SCAN+rVV10", "program": "our DFT code", "energy_above_hull_meV_per_atom": 11, "magnetic_order": "none"}, "notes_on_the_results": {"notes": ["The band edges are HSE06's, by our DFT code, 2.5 eV apart. Aligned by the mean electrostatic potential, HSE06's valence-band top lies 0.34 eV below r²SCAN+rVV10's, and its conduction-band bottom 0.31 eV above r²SCAN+rVV10's, whose gap is 1.83 eV with the supercell's settings. Unless it is said below, a deep level stays put while those edges move, so its depth changes by that edge's shift.", "The defect's levels aren't settled, since at a charge of +1 the whole cell rearranged. Started from the same rearrangement, the perfect supercell gains nothing that matters in PBEsol, so the rearrangement is the defect's own, and reaches too far for this cell.", "The study goes on without counting those runs of the defect, so none of the numbers below is settled. As the Fermi level rises through the gap, the defect's charge goes from +2 to 0. (+2/0) lies 0.63 eV above the valence-band top and 1.85 eV below the conduction-band bottom. It takes more than one electron at once (negative U), and there the charge +1 lies 0.47 eV higher.", "At a charge of +2, it has 3 Se at 2.41 Å, where Ge had 4 Se at 2.37 Å (of which 1 Se is now 3.74 Å away), and lies 0.3 Å off the site, and 3 Se atoms have moved 0.8 to 1.1 Å off their sites. At a charge of 0, it has 4 Se at 2.47 to 2.67 Å, where Ge had 4 Se at 2.37 Å, and 4 Se atoms have moved 0.8 to 0.9 Å off their sites.", "Formation energy, not settled: 1.42 eV with the Fermi level in mid-gap (0.16 eV at the valence-band top and 1.42 eV at the conduction-band bottom), under the conditions of growth that favour the defect most, with chemical potentials, counted from the elements at 0 K, of −0.05 eV for Se and −0.78 eV for Ge, in equilibrium with solid Ge₄Se₉ from the Materials Project. Under the conditions that favour it least, it costs 1.02 eV more.", "At a charge of +2 the defect can capture an electron from the conduction-band bottom, which frees 1.38 eV. Its luminescence isn't settled, since its level (+2/+1) turns on whether one of its orbitals moves with a band edge, which is in doubt, so these numbers are only for information. The atoms then move, by 17.6 amu^½ Å in mass-weighted distance, and give 0.69 eV to phonons, so the emission peaks at 0.70 eV. Of that relaxation, 0.06 eV is the correction for the cell's size, mostly for the ions' polarisation beyond it. The motion and its forces are only those within the cell. By the forces that set off that motion, the phonons' mean energy is 15 meV, and so the Huang–Rhys factor is 47. That makes the band 0.24 eV wide at half its height in the cold, and 0.45 eV at 300 K. The two states' parabolas cross 0.18 eV up, which is the classical barrier to capture without light. Any error in HSE06's gap passes into these energies. This capture is at the level (+2/+1), 1.10 eV above the valence-band top and 1.38 eV below the conduction-band bottom. That isn't among the levels above, since the state at a charge of +1 misses being stable by 0.47 eV where it comes nearest. In that state, with one unpaired electron and 63% of the atoms' spin on two Se, it has 4 Se at 2.40 to 2.67 Å, where Ge had 4 Se at 2.37 Å.", "At a charge of +1 at least one starting structure didn't settle, or rearranged the whole cell, and is left out. It didn't settle on every site, so a lower one may have been missed. No run was made at a negative charge, since the search stops where PBEsol shows no level of the defect's own for more electrons, so such a state isn't ruled out. Not every starting structure settled in the search for a distortion that traps an electron at a charge of +2, so a lower state at a charge of +1 may have been missed.", "These further numbers aren't settled. Another state at a charge of +1 isn't counted, since the whole cell rearranged. If it is counted, then by r²SCAN+rVV10's own states, at +2, +1 and 0, the uncounted state at a charge of +1 misses being stable by 0.22 eV.", "The remaining notes are on the crystal's structure and ground state.", "The crystal lies 11 meV per atom above another structure of this formula, one from the Materials Project in space group I-42d."]}, "run_times": {"this_property": ["Our DFT code, r²SCAN single point, 2 runs (18 atoms): 23 s (21 k-points) and 60 s (81 k-points) on 4 vCPUs (Intel Xeon 6975P-C).", "Our DFT code, r²SCAN single point with band energies, 5 runs (18 atoms): from 23 s (21 k-points, bands at 10 k-points) to 1.7 min (63 k-points, bands at 4 k-points) on 4 vCPUs, summing to 4.9 min.", "Our DFT code, HSE06 single point with band energies (18 atoms, 21 k-points, bands at 3 k-points): 3.7 min on 16 vCPUs (AMD EPYC).", "Our DFT code, r²SCAN DFPT Γ-point phonons, permittivity and Born charges with their ground state (18 atoms, 32 k-points, further k-points of its own for the field's response): 9.2 min on 4 vCPUs (AMD EPYC).", "pydefect, finite-size charge corrections, 10 runs: 2 s each on 4 vCPUs, summing to 20 s.", "Its runs, timed or not, include those on the perfect crystal, and any on an element, but not those behind its hull of competing phases."]}}